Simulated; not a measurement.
{"formula": "MnGeBr4", "space_group": "C2/m", "property": "relaxed structure and formation energy", "method": {"name": "r²SCAN+U+rVV10 (U = 1.7 eV on Mn)", "program": "dft", "known_error": "On oxides and halides with a U in our tests, it missed measured formation enthalpies by 0.03 eV per atom and volumes by 2% on average. Its competing phases and elements may have used any of our builds. Put on one zero, their energies agreed within 0.13 meV per atom in nine of ten, but about one magnetic run in fifty ended in another state."}, "notes": ["A learned potential took the relaxation's first steps, and DFT finished it. No distortion of lower symmetry was looked for, except any that an order of spins or orbitals brings, so the crystal may be unstable against one.", "The hull is built from a list of measured and predicted phases of these elements, in the same method. Most of those were relaxed by a learned potential and then loosely by DFT, which in a few left the potential's cell as it was.", "The energies of the metals with a U, and of O₂, F₂ and Cl₂, each have a shift that is fitted to measured formation enthalpies.", "A label such as Br1 counts that element's sites, in the structure's order.", "Our list of phases has no other structure of this formula, so none was compared.", "Its gap is called direct or indirect in the zone of the magnetic cell, which is twice as large as the crystal's primitive cell and folds its bands.", "In our tests on five chlorides and bromides, the gap in r²SCAN with a U was up to 1.5 eV too narrow.", "r²SCAN+U+rVV10 can choose the wrong magnetic order, or give one to a crystal that really has none."], "values": {"formation_energy_eV_per_atom": -0.901, "energy_above_hull_meV_per_atom": 10, "band_gap_eV": 2.93, "gap_is_direct": false, "least_direct_gap_eV": 3.01, "density_g_per_cm3": 4.4, "volume_Å3_per_atom": 28.1, "magnetic_order": "antiferromagnetic", "kind_of_order_is_decided_in_this_method": true, "net_moment_μB_per_formula_unit": 0.0, "dimensions_of_bonding": 2, "is_polar": false, "nearest_neighbours_Å": {"Mn–Br": 2.7, "Ge–Br": 2.8}, "neighbours": {"Mn": "6 Br (2 at 2.70 and 4 at 2.71 Å) [MnBr₆ octahedron]", "Ge": "6 Br at 2.80 Å [GeBr₆ octahedron, angles 86 to 94°]", "Br1": "1 Mn at 2.70 Å and 2 Ge at 2.80 Å", "Br2": "2 Mn at 2.71 Å and 1 Ge at 2.80 Å"}, "shortest_distances_of_other_pairs_Å": {"Mn–Mn": 3.92, "Ge–Ge": 3.92, "Mn–Ge": 3.95}, "lowest_mixture_of_other_formulas": [{"formula": "GeBr2", "space_group": "P2_1/c", "share_of_atoms": 0.5, "formation_energy_eV_per_atom": -0.563, "structure_is_from": "the Materials Project"}, {"formula": "MnBr2", "space_group": "P-3m1", "share_of_atoms": 0.5, "formation_energy_eV_per_atom": -1.259, "structure_is_from": "the Materials Project"}], "energy_above_that_mixture_meV_per_atom": 10}, "structure": {"cell": {"a": 12.746, "b": 3.916, "c": 6.866, "beta": 100.37}, "sites": [["Mn", "2a", 0, 0, 0], ["Ge", "2d", 0, 0.5, 0.5], ["Br", "4i", 0.1256, 0, 0.3621], ["Br", "4i", 0.3783, 0, 0.117]], "relaxed_in": "r²SCAN+U+rVV10 (U = 1.7 eV on Mn)", "before_relaxation": {"source": "a calculated one from the Alexandria database", "space_group": "C2/m", "cell": {"a": 13.844, "b": 3.961, "c": 6.962, "beta": 98.7}, "sites": [["Mn", "2a", 0, 0, 0], ["Ge", "2d", 0, 0.5, 0.5], ["Br", "4i", 0.1143, 0, 0.3511], ["Br", "4i", 0.3894, 0, 0.1228]]}}, "notes_on_the_results": {"notes": ["Through its 6 Br, Mn shares edges with 2 Mn and 4 Ge. Through its 6 Br, Ge shares edges with 4 Mn and 2 Ge.", "The strongest bonds, judged by their lengths, form layers, and the shortest contact between those is Br–Br at 3.89 Å.", "The formation energy is relative to Mn's fitted energy, diamond Ge and solid Br₂.", "Occupations of the d shells' natural orbitals, out of 1 for each spin, with U = 1.7 eV on Mn: Mn, majority 1.00 × 5 and minority 0.10 × 2, 0.03, 0.02 × 2."]}, "run_times": {"relaxation_and_ground_state": ["The learned potential PET-OMat, first guess at the structure, which DFT may not use (6 atoms): 8 s on 4 vCPUs (Intel Xeon).", "r²SCAN+U+rVV10 single point, 12 runs (spin-polarised): from 7 s (6 atoms, 36 k-points, light settings) to 12 s (6 atoms, 120 k-points, light settings) on 4 vCPUs (AMD EPYC), summing to 1.8 min.", "r²SCAN+U+rVV10 single point, 3 runs (12 atoms, 60 k-points, spin-polarised, light settings): 6 to 8 s each on 16 vCPUs (AMD EPYC), summing to 21 s.", "r²SCAN+U+rVV10 relaxation, 5 runs (spin-polarised): from 6 s (6 atoms, 60 k-points, 2 steps) to 16 s (12 atoms, 120 k-points, 2 steps) on 16 vCPUs (AMD EPYC), summing to 50 s.", "r²SCAN+U+rVV10 single point with band energies, 3 runs (12 atoms, 120 k-points, spin-polarised): from 13 s (bands at 60 k-points) to 14 s (bands at 11 k-points) on 16 vCPUs (AMD EPYC), summing to 41 s.", "Together these used 38 vCPU-minutes."]}}